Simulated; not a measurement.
{"reaction": "HfCp(OEt)3 → HfCp(OEt)2 + OEt", "what": "Loss of OEt from (cyclopentadienyl)triethoxohafnium as a radical, in the gas", "ligands": {"Cp": "cyclopentadienyl", "OEt": "ethoxo"}, "about": "Each species is calculated as one uncharged molecule in vacuum, in its lowest form found, whatever its form in a real solid, liquid or vapour. Molecules are chosen to fill series, and some have never been made.", "series": ["Loss of OEt from MCp(OEt)3 as a radical, in the gas", "Loss of X from HfCpX3 as a radical, in the gas", "Loss of OEt from Hf(OEt)3Z as a radical, in the gas", "Loss of OEt from Hf(OEt)ₙCp₄₋ₙ as a radical, in the gas"], "method": {"program": "The DFT code, in Gaussian basis sets, with all electrons and scalar relativity (X2C).", "structures": "Shapes, conformers and spins were searched with the learned potential OrbMol-v2. The lowest few of each spin were then relaxed in PBE0-D3(BJ), which also gave the harmonic vibrations. That used x2c-TZVPPall on C and H, and the energies' basis on other atoms.", "energies": "Single points on those structures, each with a search for lower electronic states, in x2c-TZVPPall (quadruple zeta from K on) with added diffuse functions, and with no counterpoise correction. Open shells are unrestricted, and so is a singlet where that lowers it. Each species has the spin that is lowest in ωB97M-V, which is the main method. ωB97M(2) is a double hybrid. Its second-order term can fail badly for a partly filled d shell, above all in the first row.", "CCSD(T)": "On restricted Hartree–Fock orbitals, in x2c-TZVPPall, plus MP2's change on going to x2c-QZVPPall with added diffuse functions. Hf to Hg instead have cc-pwCVTZ-PP and cc-pwCVQZ-PP, with core potentials. The valence is correlated, with any shells just under it, and the rest is frozen. It isn't extrapolated to a complete basis.", "thermal_terms": "An ideal gas at 1 bar, of rigid rotors with PBE0-D3(BJ)'s unscaled harmonic vibrations. The entropy of modes under about 100 cm⁻¹ is damped by Grimme's formula. Only one conformer counts, so entropies and free energies of floppy molecules are rough. All the methods share these terms, and the spin–orbit shift.", "charges_and_bond_orders": "Intrinsic charges and spin populations come from the DFT code's own form of intrinsic atomic orbitals, and bond orders are Wiberg–Mayer indices in similar orbitals.", "spin_orbit_coupling": "Its shift is that of self-consistent two-component PBE0, in a triple-zeta basis with spin–orbit core potentials on heavy atoms. A light degenerate radical has its first-order lowering instead, and a free F, Cl or Br atom has its hydride's shift plus that lowering (an atom's from the DFT code's built-in PBE atom)."}, "check_against_measurements": "This reaction counts as unchecked, as the check had too few cases like it. On 30 measured transition metals' bond enthalpies (nearly all to F, Cl or methyl, and none of them to Zr or Hf), ωB97M-V is off by a mean of 18 kJ/mol (4.8%), and passes the marks that were set beforehand.", "check_of_the_search": "Of 139 random reactions that were searched again, with 2.5 times the effort and other random starts, 0 of 263 species and 2 of 32 saddles came out over 4 kJ/mol lower. The largest fall in a barrier was 41 kJ/mol (13%). The reaction enthalpies moved by a mean of 0.1 kJ/mol (0.04%). That leaves out 1 whose repeat hadn't ended.", "products_less_reactants": {"enthalpy_at_298_K_kJ_per_mol": {"ωB97M-V": 465.0, "PBE0-D3(BJ)": 444.4, "r²SCAN-D4": 443.9, "ωB97M(2)": 470.1, "CCSD(T)": 479.1}, "agreement": "The 5 values agree on its sign. They span 35 kJ/mol, or 8% of ωB97M-V's.", "its_parts_kJ_per_mol": {"ωB97M-V electronic energy": 478.9, "spin–orbit shift": 0.0, "PBE0-D3(BJ) zero-point energy": -15.2, "heating to 298 K": 1.4}, "PBE0-D3(BJ)_entropy_at_298_K_J_per_mol_K": 194, "ωB97M-V_Gibbs_energy_at_1_bar_kJ_per_mol": {"298 K": 407, "500 K": 365, "700 K": 323}, "D3(BJ)_dispersion's_part_of_PBE0's_value_kJ_per_mol": 17.8}, "the_broken_bond_in_PBE0-D3(BJ)": {"ligand": "OEt", "distances_Å": {"Hf–O": 1.928}, "bond_order": 0.97, "relaxed_force_constant_N_per_m": 335, "ligand's_intrinsic_charge_e": -0.37, "ligand's_Bader_charge_e": -0.67, "electronic_energy_to_part_the_unrelaxed_fragments_kJ_per_mol": 497, "their_relaxation_afterwards_kJ_per_mol": {"the rest": -35, "the ligand": -5}}, "ceilings_on_the_rate": {"method": "A rough ceiling, as no path was searched: the equilibrium constant, times the rate at which the two products would rejoin if every collision of hard spheres 5 Å across did so, and at most kT/h. A barrier to rejoining, a change of spin or the need to line up makes the real rate lower, perhaps by powers of ten. It's the forward rate alone, in the high-pressure limit, so a small molecule at a reactor's pressure can be far slower, and a surface far faster. The rates aren't checked against measurements, and an error of 10 kJ/mol changes one 8-fold at 300 °C. The methods share their entropies, whose error can be tenfold too, and isn't in the spread.", "200 °C": {"log10_of_the_rate_per_s": {"ωB97M-V": -31.2, "PBE0-D3(BJ)": -28.9, "r²SCAN-D4": -28.8, "ωB97M(2)": -31.7, "CCSD(T)": -32.7}, "spread_across_methods_in_powers_of_ten": 3.9, "in_ωB97M-V": {"set_by": "the products' parting", "ΔH_kJ_per_mol": 464, "log10_of_the_prefactor_of_exp(−ΔH/RT)_per_s": 20.1}}, "300 °C": {"log10_of_the_rate_per_s": {"ωB97M-V": -22.1, "PBE0-D3(BJ)": -20.3, "r²SCAN-D4": -20.2, "ωB97M(2)": -22.6, "CCSD(T)": -23.4}, "spread_across_methods_in_powers_of_ten": 3.2, "in_ωB97M-V": {"set_by": "the products' parting", "ΔH_kJ_per_mol": 463, "log10_of_the_prefactor_of_exp(−ΔH/RT)_per_s": 20.1}}, "400 °C": {"log10_of_the_rate_per_s": {"ωB97M-V": -15.8, "PBE0-D3(BJ)": -14.2, "r²SCAN-D4": -14.2, "ωB97M(2)": -16.2, "CCSD(T)": -16.9}, "spread_across_methods_in_powers_of_ten": 2.7, "in_ωB97M-V": {"set_by": "the products' parting", "ΔH_kJ_per_mol": 462, "log10_of_the_prefactor_of_exp(−ΔH/RT)_per_s": 20.1}}}, "species": [{"species": "HfCp(OEt)3", "name": "(cyclopentadienyl)triethoxohafnium", "formula": "C11H20HfO3", "spin": "singlet", "starts_relaxed": {"by the learned potential": 60, "by DFT, until clearly higher": 2}, "in_PBE0-D3(BJ)": {"bonds_to_the_centre": [{"ligand": "Cp", "count": 1, "binds": "by 5 of its 5 possible donor atoms", "distances_Å": {"Hf–C": [2.512, 2.519, 2.52, 2.522, 2.523]}, "sum_of_those_bonds'_orders": 1.04, "ligand's_intrinsic_charge_e": -0.39}, {"ligand": "OEt", "count": 3, "distances_Å": {"Hf–O": 1.926}, "bond_order": 0.98, "relaxed_force_constant_N_per_m": 341, "ligand's_intrinsic_charge_e": -0.36}], "angles_degrees": {"Cp–Hf–O": [112, 114], "O–Hf–O": [105]}, "centre's_charge_e": {"intrinsic": 1.49, "Bader": 2.55}, "dipole_moment_D": 1.32, "highest_filled_level_eV": -6.94, "orbital_gap_eV": 6.7, "zero_point_energy_kJ_per_mol": 771.9, "entropy_at_298_K_J_per_mol_K": 619, "strongest_harmonic_infrared_bands_[cm⁻¹,km/mol]": [[819, 189], [1205, 1318], [2982, 260], [3025, 146], [3119, 143]], "atoms_Å": "Hf 0.000 0.000 0.000; C -0.306 1.800 -1.737; C -0.662 0.587 -2.359; C 0.503 -0.209 -2.463; C 1.574 0.513 -1.903; C 1.075 1.752 -1.444; H -0.975 2.612 -1.499; H -1.652 0.305 -2.684; H 0.555 -1.202 -2.882; H 2.594 0.171 -1.815; H 1.646 2.524 -0.951; C -3.327 1.839 1.033; C -1.923 2.135 1.517; O -1.036 1.127 1.169; H -4.017 2.631 1.333; H -3.350 1.759 -0.057; H -3.682 0.894 1.448; H -1.924 2.249 2.608; H -1.581 3.093 1.100; C -0.494 -3.917 -0.717; C -1.480 -2.771 -0.791; O -1.000 -1.642 -0.145; H -0.279 -4.167 0.323; H 0.448 -3.646 -1.200; H -0.893 -4.805 -1.213; H -2.431 -3.070 -0.332; H -1.698 -2.537 -1.843; C 3.152 -2.236 0.685; C 2.899 -0.832 1.193; O 1.579 -0.449 1.010; H 4.189 -2.532 0.858; H 2.951 -2.299 -0.388; H 2.498 -2.948 1.192; H 3.143 -0.775 2.261; H 3.567 -0.125 0.679"}}, {"species": "HfCp(OEt)2", "name": "(cyclopentadienyl)diethoxohafnium", "formula": "C9H15HfO2", "spin": "doublet", "⟨S²⟩_in_ωB97M-V": 0.752, "starts_relaxed": {"by the learned potential": 40, "by DFT, until clearly higher": 3}, "in_PBE0-D3(BJ)": {"bonds_to_the_centre": [{"ligand": "Cp", "count": 1, "binds": "by 5 of its 5 possible donor atoms", "distances_Å": {"Hf–C": [2.478, 2.482, 2.483, 2.529, 2.531]}, "sum_of_those_bonds'_orders": 1.16, "ligand's_intrinsic_charge_e": -0.42}, {"ligand": "OEt", "count": 2, "distances_Å": {"Hf–O": 1.909}, "bond_order": 1.05, "relaxed_force_constant_N_per_m": 403, "ligand's_intrinsic_charge_e": -0.33}], "angles_degrees": {"Cp–Hf–O": [122, 125], "O–Hf–O": [113]}, "centre's_charge_e": {"intrinsic": 1.09, "Bader": 1.99}, "centre's_intrinsic_spin_population": 0.99, "dipole_moment_D": 0.06, "highest_filled_level_eV": -4.1, "orbital_gap_eV": 3.11, "zero_point_energy_kJ_per_mol": 587.5, "entropy_at_298_K_J_per_mol_K": 533, "strongest_harmonic_infrared_bands_[cm⁻¹,km/mol]": [[1211, 816], [1238, 194], [3011, 183], [3042, 79], [3125, 136]], "atoms_Å": "Hf 0.000 0.000 0.000; C 0.454 2.268 -1.023; C 1.285 2.177 0.103; C 0.465 2.092 1.255; C -0.881 2.167 0.829; C -0.893 2.237 -0.584; H 0.781 2.313 -2.050; H 2.364 2.142 0.095; H 0.810 2.038 2.275; H -1.750 2.123 1.468; H -1.766 2.319 -1.212; C -3.147 -0.769 2.373; C -2.270 -1.748 1.621; O -1.275 -1.100 0.899; H -3.634 -0.080 1.679; H -3.921 -1.297 2.933; H -2.551 -0.185 3.077; H -2.881 -2.344 0.932; H -1.805 -2.449 2.323; C 3.053 -0.418 -2.510; C 2.231 -1.519 -1.875; O 1.235 -1.014 -1.050; H 3.831 -0.838 -3.151; H 3.533 0.193 -1.743; H 2.419 0.230 -3.119; H 2.881 -2.178 -1.287; H 1.771 -2.139 -2.654"}}, {"species": "OEt", "name": "ethoxyl radical", "formula": "C2H5O", "smiles": "CC[O]", "spin": "doublet", "⟨S²⟩_in_ωB97M-V": 0.754}], "run_times": ["search over shapes, conformers and spins, with the learned potential OrbMol-v2, 3 runs (8 to 35 atoms): 22 to 620 s each on 4 vCPUs (AMD EPYC).", "PBE0-D3(BJ) relaxations and vibrations, in the DFT code, 2 runs (27 to 35 atoms): 1,198 to 1,625 s each on 16 vCPUs (AMD EPYC).", "single points in four functionals, with PBE0's charges and bond orders, in the DFT code, 2 runs (27 to 35 atoms): 312 to 394 s each on 16 vCPUs (AMD EPYC).", "PBE0-D3(BJ) relaxations and vibrations, in the DFT code (8 atoms): 45 s on 4 vCPUs (AMD EPYC).", "single points in four functionals, with PBE0's charges and bond orders, in the DFT code (8 atoms): 31 s on 4 vCPUs (AMD EPYC).", "PBE0 single points without and with spin–orbit coupling, in the DFT code (35 atoms): 39 s on 16 vCPUs (AMD EPYC).", "CCSD(T) in a triple-zeta basis, and MP2 in a quadruple-zeta one, in the DFT code (35 atoms): 119 s on one H100.", "PBE0 single points without and with spin–orbit coupling, in the DFT code (27 atoms): 198 s on 8 vCPUs (AMD EPYC).", "CCSD(T) in a triple-zeta basis, and MP2 in a quadruple-zeta one, in the DFT code (27 atoms): 157 s on one H200.", "PBE0 single points without and with spin–orbit coupling, in the DFT code (8 atoms): 19 s on 4 vCPUs (AMD EPYC).", "CCSD(T) in a triple-zeta basis, and MP2 in a quadruple-zeta one, in the DFT code (8 atoms): 27 s on 8 vCPUs (AMD EPYC).", "PBE0-D3(BJ) single points of the two unrelaxed fragments, in the DFT code (27 atoms): 30 s on 16 vCPUs (AMD EPYC)."]}